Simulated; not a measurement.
{"material": "amorphous Sc₀.₈Sm₀.₂O₀.₉₁N₀.₃₉ on 4H-SiC", "family": "amorphous insulators on GaN and silicon carbide", "design": {"channel": "4H-SiC", "host": "Sc", "guest": "Sm", "share": 0.2, "nitrogen": 0.3}, "what": "one periodic stack of amorphous Sc₀.₈Sm₀.₂O₀.₉₁N₀.₃₉ and 4H-SiC(0001), with two interfaces", "formula": "Sc36Sm9C120H24N21O48Si120", "method": "Quenched from the melt with the learned potential PET-MAD, and partly relaxed in r²SCAN (our DFT code) with the channel's inner planes held. The barriers use this stack's line-up, HSE06 edges for the channel, and dielectric-dependent PBE0 edges for the vibrating glass. The channel is two mirrored halves, whose backs are capped with hydrogen and face each other across a gap.", "check_against_measurements": {"summary": "Barriers for holes were compared with 18 photoemission values from three groups, mostly of simple oxides on GaN. A change of insulator within one group's values was 0.63 eV off, against 1.03 eV for predicting no change, but among the metal oxides alone it was hardly better than predicting no change. Barriers for electrons failed the same check (1.6 eV off, no better than no change), and oxynitrides, the interface's own dipole and the other properties are unchecked.", "properties": {"barrier for holes": {"bar": "missed, with an error in a change of 0.63 eV, where 0.5 was allowed and predicting no change gives 1.03", "least_change_taken_as_resolved": "0.65 eV"}}, "failed": {"barrier for electrons": "an error in a change of 1.63 eV, against a bar of 0.50 and 1.60 for predicting no change"}}, "known_limit": "Against 12 measured cases on GaN and SiC, ten of this method's conduction edges were within about 0.8 eV, as often high as low. MgO's was about 3 eV too low, and that of an oxide of Al and Ti 1.5 eV too high. So a change in the barrier for electrons between insulators was no better than predicting none. Where our DFT code holds a lanthanide's 4f shell in the core, it uses pslibrary's PAW files with an added f projector. That projector was set by agreement with VASP, so a repeat in VASP isn't wholly independent.", "caveats": ["The learned potential treated Sm as Y. DFT has Sm with its 4f shell in the core, so the edges leave out any 4f levels.", "By our own rule, a cell is partly crystallised if its cations' strongest Bragg peak is over half a perfect crystal's. Glassy ones have 0.15 to 0.4 of it, and some lie between.", "The hybrid's gaps of these glasses can miss those of real films by about 2 eV either way. Silica's is 9.9 eV against a measured 8.9 (Afanas'ev and Stesmans, 2000), and MgO's barriers on GaN are 2.3 eV for holes and 0.1 for electrons, against a measured 1.2 and 2.8 (Supardan and colleagues, 2019)."], "quench_ps": 13.8, "partly_crystallised": false, "strongest_bragg_peak_of_the_cations": 0.194, "barriers_ev": {"electrons": -0.493, "holes": 1.169}, "r2scan_gap_at_one_k_point_ev": 0.833, "largest_force_left_ev_angstrom": 0.088, "structure_from_learned_potential": {"lattice_angstrom": [[9.228, 5.328, 0.0], [-9.228, 5.328, 0.0], [0.0, 0.0, 46.283]], "sites_fractional": [["Si", 0.0043, 0.5002, 0.5932], ["Si", 0.165, 0.8352, 0.5933], ["Si", 0.9957, 0.9994, 0.5919], ["Si", 0.1618, 0.325, 0.5909], ["Si", 0.3376, 0.676, 0.593], ["Si", 0.3291, 0.1635, 0.5907], ["Si", 0.4955, 0.5016, 0.5954], ["Si", 0.6657, 0.8367, 0.5914], ["Si", 0.501, 0.0023, 0.5932], ["Si", 0.6648, 0.3333, 0.5925], ["Si", 0.8292, 0.6657, 0.5913], ["Si", 0.832, 0.1687, 0.59], ["C", 0.167, 0.6699, 0.5791], ["C", 0.3327, 0.9986, 0.5789], ["C", 0.1634, 0.1615, 0.5773], ["C", 0.3303, 0.5006, 0.5799], ["C", 0.5019, 0.838, 0.5779], ["C", 0.4979, 0.335, 0.5797], ["C", 0.6625, 0.6663, 0.5792], ["C", 0.8323, 0.0012, 0.5778], ["C", 0.6645, 0.1684, 0.5782], ["C", 0.8335, 0.4996, 0.5793], ["C", 0.9975, 0.8331, 0.5788], ["C", 0.9996, 0.3336, 0.5776], ["Si", 0.1667, 0.6673, 0.5383], ["Si", 0.3332, 0.9991, 0.538], ["Si", 0.1659, 0.1656, 0.5371], ["Si", 0.3332, 0.5004, 0.5386], ["Si", 0.5001, 0.8342, 0.5377], ["Si", 0.4998, 0.3342, 0.5383], ["Si", 0.6652, 0.6661, 0.5381], ["Si", 0.8332, 0.0, 0.5373], ["Si", 0.6658, 0.1669, 0.5376], ["Si", 0.8335, 0.4997, 0.5381], ["Si", 0.9998, 0.8333, 0.5379], ["Si", 0.0002, 0.334, 0.5374], ["C", 0.1667, 0.5, 0.5242], ["C", 0.3333, 0.8333, 0.5242], ["C", 0.1667, 1.0, 0.5242], ["C", 0.3333, 0.3333, 0.5242], ["C", 0.5, 0.6667, 0.5242], ["C", 0.5, 0.1667, 0.5242], ["C", 0.6667, 0.5, 0.5242], ["C", 0.8333, 0.8333, 0.5242], ["C", 0.6667, 1.0, 0.5242], ["C", 0.8333, 0.3333, 0.5242], ["C", 0.0, 0.6667, 0.5242], ["C", 0.0, 0.1667, 0.5242], ["Si", 0.1667, 0.5, 0.4833], ["Si", 0.3333, 0.8333, 0.4833], ["Si", 0.1667, 1.0, 0.4833], ["Si", 0.3333, 0.3333, 0.4833], ["Si", 0.5, 0.6667, 0.4833], ["Si", 0.5, 0.1667, 0.4833], ["Si", 0.6667, 0.5, 0.4833], ["Si", 0.8333, 0.8333, 0.4833], ["Si", 0.6667, 1.0, 0.4833], ["Si", 0.8333, 0.3333, 0.4833], ["Si", 0.0, 0.6667, 0.4833], ["Si", 0.0, 0.1667, 0.4833], ["C", 0.1667, 0.6667, 0.4697], ["C", 0.3333, 0.0, 0.4697], ["C", 0.1667, 0.1667, 0.4697], ["C", 0.3333, 0.5, 0.4697], ["C", 0.5, 0.8333, 0.4697], ["C", 0.5, 0.3333, 0.4697], ["C", 0.6667, 0.6667, 0.4697], ["C", 0.8333, 0.0, 0.4697], ["C", 0.6667, 0.1667, 0.4697], ["C", 0.8333, 0.5, 0.4697], ["C", 0.0, 0.8333, 0.4697], ["C", 0.0, 0.3333, 0.4697], ["Si", 0.1667, 0.6667, 0.4289], ["Si", 0.3333, 0.0, 0.4289], ["Si", 0.1667, 0.1667, 0.4289], ["Si", 0.3333, 0.5, 0.4289], ["Si", 0.5, 0.8333, 0.4289], ["Si", 0.5, 0.3333, 0.4289], ["Si", 0.6667, 0.6667, 0.4289], ["Si", 0.8333, 0.0, 0.4289], ["Si", 0.6667, 0.1667, 0.4289], ["Si", 0.8333, 0.5, 0.4289], ["Si", 0.0, 0.8333, 0.4289], ["Si", 0.0, 0.3333, 0.4289], ["C", 1.0, 0.5, 0.4154], ["C", 0.1667, 0.8333, 0.4154], ["C", 0.0, 0.0, 0.4154], ["C", 0.1667, 0.3333, 0.4154], ["C", 0.3333, 0.6667, 0.4154], ["C", 0.3333, 0.1667, 0.4154], ["C", 0.5, 0.5, 0.4154], ["C", 0.6667, 0.8333, 0.4154], ["C", 0.5, 1.0, 0.4154], ["C", 0.6667, 0.3333, 0.4154], ["C", 0.8333, 0.6667, 0.4154], ["C", 0.8333, 0.1667, 0.4154], ["Si", 1.0, 0.5, 0.3745], ["Si", 0.1667, 0.8333, 0.3745], ["Si", 0.0, 0.0, 0.3745], ["Si", 0.1667, 0.3333, 0.3745], ["Si", 0.3333, 0.6667, 0.3745], ["Si", 0.3333, 0.1667, 0.3745], ["Si", 0.5, 0.5, 0.3745], ["Si", 0.6667, 0.8333, 0.3745], ["Si", 0.5, 1.0, 0.3745], ["Si", 0.6667, 0.3333, 0.3745], ["Si", 0.8333, 0.6667, 0.3745], ["Si", 0.8333, 0.1667, 0.3745], ["C", 0.1667, 0.6667, 0.3609], ["C", 0.3333, 0.0, 0.3609], ["C", 0.1667, 0.1667, 0.3609], ["C", 0.3333, 0.5, 0.3609], ["C", 0.5, 0.8333, 0.3609], ["C", 0.5, 0.3333, 0.3609], ["C", 0.6667, 0.6667, 0.3609], ["C", 0.8333, 0.0, 0.3609], ["C", 0.6667, 0.1667, 0.3609], ["C", 0.8333, 0.5, 0.3609], ["C", 0.0, 0.8333, 0.3609], ["C", 0.0, 0.3333, 0.3609], ["H", 0.1667, 0.6667, 0.3377], ["H", 0.3333, 0.0, 0.3377], ["H", 0.1667, 0.1667, 0.3377], ["H", 0.3333, 0.5, 0.3377], ["H", 0.5, 0.8333, 0.3377], ["H", 0.5, 0.3333, 0.3377], ["H", 0.6667, 0.6667, 0.3377], ["H", 0.8333, 0.0, 0.3377], ["H", 0.6667, 0.1667, 0.3377], ["H", 0.8333, 0.5, 0.3377], ["H", 0.0, 0.8333, 0.3377], ["H", 0.0, 0.3333, 0.3377], ["Si", 0.9981, 0.5023, 0.9995], ["Si", 0.1678, 0.8389, 0.9988], ["Si", 0.9982, 0.0033, 0.9991], ["Si", 0.1613, 0.3361, 0.9989], ["Si", 0.3329, 0.6681, 0.0075], ["Si", 0.333, 0.1767, 0.0002], ["Si", 0.5044, 0.5052, 0.998], ["Si", 0.6677, 0.8342, 0.9984], ["Si", 0.4985, 0.0055, 0.0001], ["Si", 0.6665, 0.3373, 0.9997], ["Si", 0.8342, 0.6708, 0.9979], ["Si", 0.8308, 0.1681, 0.9986], ["C", 0.1654, 0.6692, 0.0132], ["C", 0.3331, 0.006, 0.0131], ["C", 0.1643, 0.1703, 0.0134], ["C", 0.3338, 0.5012, 0.0133], ["C", 0.5001, 0.8375, 0.013], ["C", 0.5013, 0.3382, 0.0136], ["C", 0.668, 0.6699, 0.0131], ["C", 0.8319, 0.0024, 0.0133], ["C", 0.6653, 0.169, 0.0133], ["C", 0.8336, 0.5039, 0.0132], ["C", 0.0006, 0.8366, 0.0127], ["C", 0.9964, 0.336, 0.0133], ["Si", 0.1654, 0.6667, 0.055], ["Si", 0.3332, 0.0017, 0.0541], ["Si", 0.1657, 0.1668, 0.0541], ["Si", 0.3336, 0.4993, 0.0547], ["Si", 0.5011, 0.8347, 0.0549], ["Si", 0.5007, 0.3344, 0.0542], ["Si", 0.6677, 0.6673, 0.0537], ["Si", 0.8336, 0.0003, 0.0539], ["Si", 0.6666, 0.1675, 0.0541], ["Si", 0.8329, 0.5005, 0.054], ["Si", 0.9998, 0.8342, 0.0537], ["Si", 0.9987, 0.3331, 0.054], ["C", 0.1667, 0.5, 0.0679], ["C", 0.3333, 0.8333, 0.0679], ["C", 0.1667, 1.0, 0.0679], ["C", 0.3333, 0.3333, 0.0679], ["C", 0.5, 0.6667, 0.0679], ["C", 0.5, 0.1667, 0.0679], ["C", 0.6667, 0.5, 0.0679], ["C", 0.8333, 0.8333, 0.0679], ["C", 0.6667, 1.0, 0.0679], ["C", 0.8333, 0.3333, 0.0679], ["C", 0.0, 0.6667, 0.0679], ["C", 0.0, 0.1667, 0.0679], ["Si", 0.1667, 0.5, 0.1088], ["Si", 0.3333, 0.8333, 0.1088], ["Si", 0.1667, 1.0, 0.1088], ["Si", 0.3333, 0.3333, 0.1088], ["Si", 0.5, 0.6667, 0.1088], ["Si", 0.5, 0.1667, 0.1088], ["Si", 0.6667, 0.5, 0.1088], ["Si", 0.8333, 0.8333, 0.1088], ["Si", 0.6667, 1.0, 0.1088], ["Si", 0.8333, 0.3333, 0.1088], ["Si", 0.0, 0.6667, 0.1088], ["Si", 0.0, 0.1667, 0.1088], ["C", 0.1667, 0.6667, 0.1224], ["C", 0.3333, 0.0, 0.1224], ["C", 0.1667, 0.1667, 0.1224], ["C", 0.3333, 0.5, 0.1224], ["C", 0.5, 0.8333, 0.1224], ["C", 0.5, 0.3333, 0.1224], ["C", 0.6667, 0.6667, 0.1224], ["C", 0.8333, 0.0, 0.1224], ["C", 0.6667, 0.1667, 0.1224], ["C", 0.8333, 0.5, 0.1224], ["C", 0.0, 0.8333, 0.1224], ["C", 0.0, 0.3333, 0.1224], ["Si", 0.1667, 0.6667, 0.1632], ["Si", 0.3333, 0.0, 0.1632], ["Si", 0.1667, 0.1667, 0.1632], ["Si", 0.3333, 0.5, 0.1632], ["Si", 0.5, 0.8333, 0.1632], ["Si", 0.5, 0.3333, 0.1632], ["Si", 0.6667, 0.6667, 0.1632], ["Si", 0.8333, 0.0, 0.1632], ["Si", 0.6667, 0.1667, 0.1632], ["Si", 0.8333, 0.5, 0.1632], ["Si", 0.0, 0.8333, 0.1632], ["Si", 0.0, 0.3333, 0.1632], ["C", 1.0, 0.5, 0.1767], ["C", 0.1667, 0.8333, 0.1767], ["C", 0.0, 0.0, 0.1767], ["C", 0.1667, 0.3333, 0.1767], ["C", 0.3333, 0.6667, 0.1767], ["C", 0.3333, 0.1667, 0.1767], ["C", 0.5, 0.5, 0.1767], ["C", 0.6667, 0.8333, 0.1767], ["C", 0.5, 1.0, 0.1767], ["C", 0.6667, 0.3333, 0.1767], ["C", 0.8333, 0.6667, 0.1767], ["C", 0.8333, 0.1667, 0.1767], ["Si", 1.0, 0.5, 0.2176], ["Si", 0.1667, 0.8333, 0.2176], ["Si", 0.0, 0.0, 0.2176], ["Si", 0.1667, 0.3333, 0.2176], ["Si", 0.3333, 0.6667, 0.2176], ["Si", 0.3333, 0.1667, 0.2176], ["Si", 0.5, 0.5, 0.2176], ["Si", 0.6667, 0.8333, 0.2176], ["Si", 0.5, 1.0, 0.2176], ["Si", 0.6667, 0.3333, 0.2176], ["Si", 0.8333, 0.6667, 0.2176], ["Si", 0.8333, 0.1667, 0.2176], ["C", 0.1667, 0.6667, 0.2312], ["C", 0.3333, 0.0, 0.2312], ["C", 0.1667, 0.1667, 0.2312], ["C", 0.3333, 0.5, 0.2312], ["C", 0.5, 0.8333, 0.2312], ["C", 0.5, 0.3333, 0.2312], ["C", 0.6667, 0.6667, 0.2312], ["C", 0.8333, 0.0, 0.2312], ["C", 0.6667, 0.1667, 0.2312], ["C", 0.8333, 0.5, 0.2312], ["C", 0.0, 0.8333, 0.2312], ["C", 0.0, 0.3333, 0.2312], ["H", 0.1667, 0.6667, 0.2543], ["H", 0.3333, 0.0, 0.2543], ["H", 0.1667, 0.1667, 0.2543], ["H", 0.3333, 0.5, 0.2543], ["H", 0.5, 0.8333, 0.2543], ["H", 0.5, 0.3333, 0.2543], ["H", 0.6667, 0.6667, 0.2543], ["H", 0.8333, 0.0, 0.2543], ["H", 0.6667, 0.1667, 0.2543], ["H", 0.8333, 0.5, 0.2543], ["H", 0.0, 0.8333, 0.2543], ["H", 0.0, 0.3333, 0.2543], ["O", 0.8284, 0.1704, 0.6254], ["N", 0.0185, 0.9986, 0.7879], ["O", 0.8702, 0.4994, 0.6785], ["O", 0.1508, 0.2999, 0.6255], ["O", 0.115, 0.6606, 0.8972], ["N", 0.8679, 0.5538, 0.8496], ["Sc", 0.855, 0.6097, 0.7108], ["Sc", 0.6698, 0.508, 0.939], ["N", 0.3509, 0.2163, 0.6858], ["Sc", 0.8324, 0.3343, 0.652], ["O", 0.9942, 0.337, 0.7389], ["N", 0.8397, 0.6736, 0.9606], ["Sc", 0.6566, 0.9897, 0.9418], ["O", 0.9687, 0.7906, 0.6815], ["N", 0.1534, 0.3365, 0.9629], ["N", 0.7609, 0.0031, 0.7368], ["O", 0.6581, 0.7061, 0.7921], ["Sc", 0.0046, 0.1737, 0.9377], ["O", 0.5785, 0.141, 0.7941], ["Sc", 0.7508, 0.2438, 0.8186], ["Sm", 0.2161, 0.4896, 0.6478], ["O", 0.3844, 0.8043, 0.6963], ["O", 0.3198, 0.1551, 0.6261], ["Sc", 0.0586, 0.9671, 0.8304], ["Sm", 0.7486, 0.0203, 0.8676], ["Sc", 0.8645, 0.7057, 0.8799], ["O", 0.9879, 0.8311, 0.9102], ["Sm", 0.2993, 0.8338, 0.8761], ["N", 0.4978, 0.5025, 0.6333], ["N", 0.6015, 0.4072, 0.8178], ["Sc", 0.0436, 0.2572, 0.7045], ["O", 0.3365, 0.5159, 0.9029], ["O", 0.5527, 0.0934, 0.7268], ["Sm", 0.3603, 0.926, 0.794], ["O", 0.0683, 0.654, 0.7327], ["O", 0.8514, 0.8258, 0.846], ["O", 0.7792, 0.4124, 0.7422], ["O", 0.6732, 0.848, 0.6273], ["O", 0.9865, 0.0016, 0.6277], ["Sc", 0.961, 0.4736, 0.8813], ["Sc", 0.7617, 0.6253, 0.8163], ["Sc", 0.3764, 0.1187, 0.7232], ["O", 0.223, 0.456, 0.6949], ["Sm", 0.7745, 0.9379, 0.7839], ["O", 0.5079, 0.0056, 0.6285], ["Sc", 0.3298, 0.02, 0.9451], ["O", 0.8057, 0.9997, 0.911], ["Sc", 0.6605, 0.373, 0.8678], ["O", 0.9884, 0.0034, 0.9633], ["N", 0.6659, 0.8385, 0.962], ["O", 0.8342, 0.1059, 0.8217], ["O", 0.4446, 0.5709, 0.8401], ["O", 0.9971, 0.5139, 0.9637], ["Sc", 0.9856, 0.6659, 0.6503], ["Sc", 0.2418, 0.633, 0.718], ["O", 0.9781, 0.3211, 0.9066], ["Sc", 0.4924, 0.8528, 0.6544], ["Sc", 0.0595, 0.6212, 0.822], ["O", 0.6893, 0.8588, 0.6789], ["Sc", 0.4765, 0.3101, 0.6494], ["N", 0.788, 0.4541, 0.9068], ["Sm", 0.4152, 0.6252, 0.789], ["O", 0.0877, 0.4385, 0.8497], ["N", 0.0125, 0.4971, 0.6303], ["O", 0.9424, 0.3884, 0.8005], ["N", 0.8603, 0.2137, 0.6839], ["Sc", 0.4, 0.3707, 0.8331], ["O", 0.6768, 0.3443, 0.9639], ["Sc", 0.6719, 0.6736, 0.6538], ["O", 0.2566, 0.3617, 0.7963], ["Sc", 0.9739, 0.49, 0.7618], ["O", 0.4516, 0.321, 0.8726], ["N", 0.404, 0.2979, 0.7472], ["O", 0.1514, 0.8425, 0.629], ["Sm", 0.4291, 0.4489, 0.7123], ["N", 0.1793, 0.2122, 0.9102], ["O", 0.3347, 0.1866, 0.9646], ["Sc", 0.0265, 0.6954, 0.937], ["N", 0.1962, 0.865, 0.835], ["O", 0.3442, 0.0172, 0.9016], ["O", 0.6602, 0.3259, 0.6286], ["O", 0.8239, 0.6652, 0.6272], ["N", 0.1611, 0.1879, 0.8464], ["Sc", 0.162, 0.3559, 0.8843], ["N", 0.2537, 0.9938, 0.7595], ["Sc", 0.8322, 0.8401, 0.9375], ["Sc", 0.7724, 0.209, 0.7246], ["O", 0.2253, 0.6673, 0.793], ["O", 0.5174, 0.8622, 0.7765], ["O", 0.7075, 0.2089, 0.8611], ["Sm", 0.5918, 0.3284, 0.7724], ["O", 0.6807, 0.6622, 0.9016], ["Sc", 0.8472, 0.0402, 0.6537], ["N", 0.8221, 0.1682, 0.9614], ["O", 0.0016, 0.0633, 0.687], ["O", 0.9368, 0.6482, 0.7901], ["O", 0.402, 0.6275, 0.7393], ["N", 0.5066, 0.4991, 0.9619], ["Sc", 0.5394, 0.8925, 0.733], ["O", 0.6475, 0.5724, 0.6934], ["N", 0.3531, 0.697, 0.6295], ["O", 0.8689, 0.7747, 0.7378], ["N", 0.1793, 0.8383, 0.9623], ["Sc", 0.8462, 0.3499, 0.9404], ["Sc", 0.0356, 0.8323, 0.7641], ["Sc", 0.2212, 0.1685, 0.7738], ["O", 0.496, 0.0068, 0.964], ["Sc", 0.3233, 0.3719, 0.9401], ["O", 0.5236, 0.8486, 0.8743], ["Sc", 0.0668, 0.2881, 0.8193], ["Sc", 0.8374, 0.899, 0.7104], ["Sm", 0.152, 0.0201, 0.6597], ["Sc", 0.2637, 0.1393, 0.8826], ["Sc", 0.5044, 0.6469, 0.8807]]}, "structure_after_r2scan": {"lattice_angstrom": [[9.228, 5.328, 0.0], [-9.228, 5.328, 0.0], [0.0, 0.0, 46.283]], "sites_fractional": [["Si", 0.0046, 0.498, 0.593], ["Si", 0.165, 0.832, 0.5926], ["Si", 0.9969, 0.9976, 0.592], ["Si", 0.1611, 0.3223, 0.591], ["Si", 0.338, 0.6741, 0.5928], ["Si", 0.3289, 0.1613, 0.5901], ["Si", 0.4954, 0.4987, 0.5957], ["Si", 0.6664, 0.8356, 0.5911], ["Si", 0.5005, 0.0013, 0.593], ["Si", 0.6676, 0.3318, 0.5919], ["Si", 0.8304, 0.6651, 0.5912], ["Si", 0.8318, 0.1657, 0.5903], ["C", 0.1675, 0.6675, 0.5789], ["C", 0.3323, 0.9967, 0.5786], ["C", 0.1637, 0.1603, 0.5772], ["C", 0.3304, 0.4982, 0.5802], ["C", 0.5024, 0.837, 0.5779], ["C", 0.4991, 0.3332, 0.5799], ["C", 0.6627, 0.6645, 0.5795], ["C", 0.8332, 0.9996, 0.5779], ["C", 0.6654, 0.1665, 0.5781], ["C", 0.8346, 0.4993, 0.5792], ["C", 0.9978, 0.8315, 0.5787], ["C", 0.9991, 0.331, 0.5777], ["Si", 0.1668, 0.6668, 0.5381], ["Si", 0.3331, 0.9986, 0.5378], ["Si", 0.1657, 0.1651, 0.5371], ["Si", 0.3332, 0.4999, 0.5386], ["Si", 0.5003, 0.8342, 0.5376], ["Si", 0.5, 0.334, 0.5382], ["Si", 0.6651, 0.6657, 0.5381], ["Si", 0.8334, 0.9999, 0.5374], ["Si", 0.666, 0.1664, 0.5376], ["Si", 0.8339, 0.4998, 0.538], ["Si", 0.9998, 0.8331, 0.5378], ["Si", 1.0, 0.3334, 0.5375], ["C", 0.1667, 0.5, 0.5242], ["C", 0.3333, 0.8333, 0.5242], ["C", 0.1667, 1.0, 0.5242], ["C", 0.3333, 0.3333, 0.5242], ["C", 0.5, 0.6667, 0.5242], ["C", 0.5, 0.1667, 0.5242], ["C", 0.6667, 0.5, 0.5242], ["C", 0.8333, 0.8333, 0.5242], ["C", 0.6667, 1.0, 0.5242], ["C", 0.8333, 0.3333, 0.5242], ["C", 0.0, 0.6667, 0.5242], ["C", 0.0, 0.1667, 0.5242], ["Si", 0.1667, 0.5, 0.4833], ["Si", 0.3333, 0.8333, 0.4833], ["Si", 0.1667, 1.0, 0.4833], ["Si", 0.3333, 0.3333, 0.4833], ["Si", 0.5, 0.6667, 0.4833], ["Si", 0.5, 0.1667, 0.4833], ["Si", 0.6667, 0.5, 0.4833], ["Si", 0.8333, 0.8333, 0.4833], ["Si", 0.6667, 1.0, 0.4833], ["Si", 0.8333, 0.3333, 0.4833], ["Si", 0.0, 0.6667, 0.4833], ["Si", 0.0, 0.1667, 0.4833], ["C", 0.1667, 0.6667, 0.4697], ["C", 0.3333, 0.0, 0.4697], ["C", 0.1667, 0.1667, 0.4697], ["C", 0.3333, 0.5, 0.4697], ["C", 0.5, 0.8333, 0.4697], ["C", 0.5, 0.3333, 0.4697], ["C", 0.6667, 0.6667, 0.4697], ["C", 0.8333, 0.0, 0.4697], ["C", 0.6667, 0.1667, 0.4697], ["C", 0.8333, 0.5, 0.4697], ["C", 0.0, 0.8333, 0.4697], ["C", 0.0, 0.3333, 0.4697], ["Si", 0.1667, 0.6667, 0.4289], ["Si", 0.3333, 0.0, 0.4289], ["Si", 0.1667, 0.1667, 0.4289], ["Si", 0.3333, 0.5, 0.4289], ["Si", 0.5, 0.8333, 0.4289], ["Si", 0.5, 0.3333, 0.4289], ["Si", 0.6667, 0.6667, 0.4289], ["Si", 0.8333, 0.0, 0.4289], ["Si", 0.6667, 0.1667, 0.4289], ["Si", 0.8333, 0.5, 0.4289], ["Si", 0.0, 0.8333, 0.4289], ["Si", 0.0, 0.3333, 0.4289], ["C", 1.0, 0.5, 0.4154], ["C", 0.1667, 0.8333, 0.4154], ["C", 0.0, 0.0, 0.4154], ["C", 0.1667, 0.3333, 0.4154], ["C", 0.3333, 0.6667, 0.4154], ["C", 0.3333, 0.1667, 0.4154], ["C", 0.5, 0.5, 0.4154], ["C", 0.6667, 0.8333, 0.4154], ["C", 0.5, 1.0, 0.4154], ["C", 0.6667, 0.3333, 0.4154], ["C", 0.8333, 0.6667, 0.4154], ["C", 0.8333, 0.1667, 0.4154], ["Si", 1.0, 0.5, 0.3745], ["Si", 0.1667, 0.8333, 0.3745], ["Si", 0.0, 0.0, 0.3745], ["Si", 0.1667, 0.3333, 0.3745], ["Si", 0.3333, 0.6667, 0.3745], ["Si", 0.3333, 0.1667, 0.3745], ["Si", 0.5, 0.5, 0.3745], ["Si", 0.6667, 0.8333, 0.3745], ["Si", 0.5, 1.0, 0.3745], ["Si", 0.6667, 0.3333, 0.3745], ["Si", 0.8333, 0.6667, 0.3745], ["Si", 0.8333, 0.1667, 0.3745], ["C", 0.1667, 0.6667, 0.3609], ["C", 0.3333, 0.0, 0.3609], ["C", 0.1667, 0.1667, 0.3609], ["C", 0.3333, 0.5, 0.3609], ["C", 0.5, 0.8333, 0.3609], ["C", 0.5, 0.3333, 0.3609], ["C", 0.6667, 0.6667, 0.3609], ["C", 0.8333, 0.0, 0.3609], ["C", 0.6667, 0.1667, 0.3609], ["C", 0.8333, 0.5, 0.3609], ["C", 0.0, 0.8333, 0.3609], ["C", 0.0, 0.3333, 0.3609], ["H", 0.1667, 0.6667, 0.3377], ["H", 0.3333, 0.0, 0.3377], ["H", 0.1667, 0.1667, 0.3377], ["H", 0.3333, 0.5, 0.3377], ["H", 0.5, 0.8333, 0.3377], ["H", 0.5, 0.3333, 0.3377], ["H", 0.6667, 0.6667, 0.3377], ["H", 0.8333, 0.0, 0.3377], ["H", 0.6667, 0.1667, 0.3377], ["H", 0.8333, 0.5, 0.3377], ["H", 0.0, 0.8333, 0.3377], ["H", 0.0, 0.3333, 0.3377], ["Si", 0.9994, 0.4996, 0.0003], ["Si", 0.1689, 0.8356, 0.9995], ["Si", 0.9996, 0.9999, 0.9998], ["Si", 0.1629, 0.3334, 0.9992], ["Si", 0.3339, 0.666, 0.0071], ["Si", 0.3345, 0.1737, 0.0006], ["Si", 0.506, 0.5023, 0.9982], ["Si", 0.6692, 0.8314, 0.9988], ["Si", 0.5005, 0.0027, 0.0004], ["Si", 0.6679, 0.3342, 0.9999], ["Si", 0.8354, 0.6673, 0.9984], ["Si", 0.8321, 0.1652, 0.9991], ["C", 0.1665, 0.6667, 0.0137], ["C", 0.3348, 0.0036, 0.0133], ["C", 0.1658, 0.1676, 0.0136], ["C", 0.3351, 0.4996, 0.0131], ["C", 0.5013, 0.8349, 0.0131], ["C", 0.5026, 0.3355, 0.0137], ["C", 0.6692, 0.6674, 0.0133], ["C", 0.8334, 0.0, 0.0136], ["C", 0.6666, 0.1668, 0.0134], ["C", 0.8344, 0.501, 0.0135], ["C", 0.0015, 0.8338, 0.0131], ["C", 0.998, 0.3337, 0.0135], ["Si", 0.1657, 0.6662, 0.0551], ["Si", 0.3335, 0.0013, 0.0542], ["Si", 0.1658, 0.1663, 0.0541], ["Si", 0.3338, 0.4993, 0.0547], ["Si", 0.501, 0.834, 0.0549], ["Si", 0.5011, 0.334, 0.0542], ["Si", 0.6678, 0.6667, 0.0538], ["Si", 0.8337, 0.9999, 0.054], ["Si", 0.6667, 0.1671, 0.0542], ["Si", 0.8329, 0.4999, 0.0541], ["Si", 0.9998, 0.8335, 0.0539], ["Si", 0.9988, 0.3326, 0.0541], ["C", 0.1667, 0.5, 0.0679], ["C", 0.3333, 0.8333, 0.0679], ["C", 0.1667, 1.0, 0.0679], ["C", 0.3333, 0.3333, 0.0679], ["C", 0.5, 0.6667, 0.0679], ["C", 0.5, 0.1667, 0.0679], ["C", 0.6667, 0.5, 0.0679], ["C", 0.8333, 0.8333, 0.0679], ["C", 0.6667, 1.0, 0.0679], ["C", 0.8333, 0.3333, 0.0679], ["C", 0.0, 0.6667, 0.0679], ["C", 0.0, 0.1667, 0.0679], ["Si", 0.1667, 0.5, 0.1088], ["Si", 0.3333, 0.8333, 0.1088], ["Si", 0.1667, 1.0, 0.1088], ["Si", 0.3333, 0.3333, 0.1088], ["Si", 0.5, 0.6667, 0.1088], ["Si", 0.5, 0.1667, 0.1088], ["Si", 0.6667, 0.5, 0.1088], ["Si", 0.8333, 0.8333, 0.1088], ["Si", 0.6667, 1.0, 0.1088], ["Si", 0.8333, 0.3333, 0.1088], ["Si", 0.0, 0.6667, 0.1088], ["Si", 0.0, 0.1667, 0.1088], ["C", 0.1667, 0.6667, 0.1224], ["C", 0.3333, 0.0, 0.1224], ["C", 0.1667, 0.1667, 0.1224], ["C", 0.3333, 0.5, 0.1224], ["C", 0.5, 0.8333, 0.1224], ["C", 0.5, 0.3333, 0.1224], ["C", 0.6667, 0.6667, 0.1224], ["C", 0.8333, 0.0, 0.1224], ["C", 0.6667, 0.1667, 0.1224], ["C", 0.8333, 0.5, 0.1224], ["C", 0.0, 0.8333, 0.1224], ["C", 0.0, 0.3333, 0.1224], ["Si", 0.1667, 0.6667, 0.1632], ["Si", 0.3333, 0.0, 0.1632], ["Si", 0.1667, 0.1667, 0.1632], ["Si", 0.3333, 0.5, 0.1632], ["Si", 0.5, 0.8333, 0.1632], ["Si", 0.5, 0.3333, 0.1632], ["Si", 0.6667, 0.6667, 0.1632], ["Si", 0.8333, 0.0, 0.1632], ["Si", 0.6667, 0.1667, 0.1632], ["Si", 0.8333, 0.5, 0.1632], ["Si", 0.0, 0.8333, 0.1632], ["Si", 0.0, 0.3333, 0.1632], ["C", 1.0, 0.5, 0.1767], ["C", 0.1667, 0.8333, 0.1767], ["C", 0.0, 0.0, 0.1767], ["C", 0.1667, 0.3333, 0.1767], ["C", 0.3333, 0.6667, 0.1767], ["C", 0.3333, 0.1667, 0.1767], ["C", 0.5, 0.5, 0.1767], ["C", 0.6667, 0.8333, 0.1767], ["C", 0.5, 1.0, 0.1767], ["C", 0.6667, 0.3333, 0.1767], ["C", 0.8333, 0.6667, 0.1767], ["C", 0.8333, 0.1667, 0.1767], ["Si", 1.0, 0.5, 0.2176], ["Si", 0.1667, 0.8333, 0.2176], ["Si", 0.0, 0.0, 0.2176], ["Si", 0.1667, 0.3333, 0.2176], ["Si", 0.3333, 0.6667, 0.2176], ["Si", 0.3333, 0.1667, 0.2176], ["Si", 0.5, 0.5, 0.2176], ["Si", 0.6667, 0.8333, 0.2176], ["Si", 0.5, 1.0, 0.2176], ["Si", 0.6667, 0.3333, 0.2176], ["Si", 0.8333, 0.6667, 0.2176], ["Si", 0.8333, 0.1667, 0.2176], ["C", 0.1667, 0.6667, 0.2312], ["C", 0.3333, 0.0, 0.2312], ["C", 0.1667, 0.1667, 0.2312], ["C", 0.3333, 0.5, 0.2312], ["C", 0.5, 0.8333, 0.2312], ["C", 0.5, 0.3333, 0.2312], ["C", 0.6667, 0.6667, 0.2312], ["C", 0.8333, 0.0, 0.2312], ["C", 0.6667, 0.1667, 0.2312], ["C", 0.8333, 0.5, 0.2312], ["C", 0.0, 0.8333, 0.2312], ["C", 0.0, 0.3333, 0.2312], ["H", 0.1667, 0.6667, 0.2543], ["H", 0.3333, 0.0, 0.2543], ["H", 0.1667, 0.1667, 0.2543], ["H", 0.3333, 0.5, 0.2543], ["H", 0.5, 0.8333, 0.2543], ["H", 0.5, 0.3333, 0.2543], ["H", 0.6667, 0.6667, 0.2543], ["H", 0.8333, 0.0, 0.2543], ["H", 0.6667, 0.1667, 0.2543], ["H", 0.8333, 0.5, 0.2543], ["H", 0.0, 0.8333, 0.2543], ["H", 0.0, 0.3333, 0.2543], ["O", 0.8271, 0.164, 0.6258], ["N", 0.0449, 0.9793, 0.789], ["O", 0.8633, 0.491, 0.6778], ["O", 0.1486, 0.2945, 0.6257], ["O", 0.1196, 0.6474, 0.8993], ["N", 0.8874, 0.5413, 0.8498], ["Sc", 0.8779, 0.6014, 0.712], ["Sc", 0.6733, 0.5023, 0.9391], ["N", 0.3778, 0.2129, 0.6861], ["Sc", 0.836, 0.328, 0.6519], ["O", 0.005, 0.3109, 0.7416], ["N", 0.8425, 0.6667, 0.961], ["Sc", 0.6594, 0.9835, 0.9418], ["O", 0.9913, 0.784, 0.6837], ["N", 0.1571, 0.3319, 0.9631], ["N", 0.7797, 0.9819, 0.7353], ["O", 0.6613, 0.6406, 0.7873], ["Sc", 0.0063, 0.1651, 0.9388], ["O", 0.5988, 0.1523, 0.7889], ["Sc", 0.7591, 0.2219, 0.8167], ["Sm", 0.2198, 0.4869, 0.6493], ["O", 0.3895, 0.7846, 0.6942], ["O", 0.3212, 0.1533, 0.6255], ["Sc", 0.0718, 0.946, 0.8311], ["Sm", 0.7651, 0.997, 0.8667], ["Sc", 0.8695, 0.6809, 0.8822], ["O", 0.9935, 0.8224, 0.9101], ["Sm", 0.31, 0.8158, 0.8764], ["N", 0.4983, 0.4968, 0.6342], ["N", 0.6138, 0.3857, 0.8238], ["Sc", 0.0518, 0.2411, 0.7054], ["O", 0.338, 0.4988, 0.9026], ["O", 0.5678, 0.0661, 0.7236], ["Sm", 0.3906, 0.9251, 0.7918], ["O", 0.079, 0.643, 0.7327], ["O", 0.8592, 0.8029, 0.8457], ["O", 0.8016, 0.4026, 0.7409], ["O", 0.6734, 0.8448, 0.6271], ["O", 0.9885, 0.9958, 0.6279], ["Sc", 0.9739, 0.4622, 0.8821], ["Sc", 0.7794, 0.6082, 0.8197], ["Sc", 0.4099, 0.1183, 0.7235], ["O", 0.2287, 0.4426, 0.6974], ["Sm", 0.7936, 0.897, 0.78], ["O", 0.5062, 0.007, 0.6284], ["Sc", 0.3326, 0.014, 0.9458], ["O", 0.814, 0.9925, 0.9127], ["Sc", 0.6653, 0.3466, 0.8674], ["O", 0.9903, 0.9962, 0.9641], ["N", 0.6688, 0.8336, 0.9622], ["O", 0.8489, 0.0887, 0.819], ["O", 0.4592, 0.554, 0.8403], ["O", 0.9999, 0.5082, 0.9643], ["Sc", 0.9844, 0.658, 0.6497], ["Sc", 0.2555, 0.6251, 0.7183], ["O", 0.9825, 0.3078, 0.9071], ["Sc", 0.4969, 0.8532, 0.6532], ["Sc", 0.066, 0.5942, 0.8214], ["O", 0.6908, 0.8594, 0.6787], ["Sc", 0.484, 0.3016, 0.6473], ["N", 0.7993, 0.4514, 0.9066], ["Sm", 0.4206, 0.5957, 0.7878], ["O", 0.1, 0.4236, 0.8496], ["N", 0.0118, 0.4932, 0.6302], ["O", 0.9524, 0.3723, 0.8012], ["N", 0.8763, 0.2152, 0.6847], ["Sc", 0.4094, 0.3509, 0.8357], ["O", 0.6811, 0.3402, 0.964], ["Sc", 0.672, 0.6746, 0.6524], ["O", 0.269, 0.3325, 0.798], ["Sc", 0.9982, 0.4752, 0.7625], ["O", 0.4582, 0.302, 0.8754], ["N", 0.4248, 0.2957, 0.7475], ["O", 0.1506, 0.8322, 0.6284], ["Sm", 0.4492, 0.4472, 0.7103], ["N", 0.1824, 0.1951, 0.9119], ["O", 0.3374, 0.1816, 0.9649], ["Sc", 0.0321, 0.6875, 0.938], ["N", 0.2112, 0.8487, 0.8331], ["O", 0.3494, 0.001, 0.9027], ["O", 0.6685, 0.3262, 0.628], ["O", 0.8259, 0.6655, 0.6275], ["N", 0.1616, 0.1664, 0.8489], ["Sc", 0.1634, 0.3344, 0.8848], ["N", 0.2737, 0.9829, 0.757], ["Sc", 0.8371, 0.8338, 0.938], ["Sc", 0.7846, 0.196, 0.7256], ["O", 0.2167, 0.6321, 0.7871], ["O", 0.5399, 0.8431, 0.7767], ["O", 0.7123, 0.1846, 0.8594], ["Sm", 0.6289, 0.3764, 0.7735], ["O", 0.6884, 0.6521, 0.9027], ["Sc", 0.8539, 0.0384, 0.6542], ["N", 0.8241, 0.1625, 0.9618], ["O", 0.004, 0.0489, 0.6869], ["O", 0.9399, 0.623, 0.7905], ["O", 0.4225, 0.6256, 0.7378], ["N", 0.5106, 0.4947, 0.962], ["Sc", 0.5606, 0.8721, 0.7295], ["O", 0.6814, 0.6082, 0.6955], ["N", 0.3571, 0.6953, 0.6292], ["O", 0.8889, 0.7712, 0.7407], ["N", 0.1821, 0.8331, 0.9631], ["Sc", 0.851, 0.3445, 0.941], ["Sc", 0.0587, 0.8111, 0.7642], ["Sc", 0.2366, 0.1519, 0.7725], ["O", 0.5001, 0.0022, 0.9642], ["Sc", 0.3264, 0.3641, 0.9406], ["O", 0.5343, 0.8267, 0.8748], ["Sc", 0.0729, 0.2639, 0.8198], ["Sc", 0.8435, 0.8659, 0.7076], ["Sm", 0.1625, 0.0101, 0.6603], ["Sc", 0.2651, 0.1207, 0.8847], ["Sc", 0.5108, 0.6265, 0.8814]]}, "definitions": "The barrier for holes is the channel's valence edge less the insulator's, and that for electrons is the insulator's conduction edge less the channel's. By our own rule, the glass's valence edge passes over one filled level for every 20 anions, which in oxides usually puts it 0.2 to 0.7 eV under the highest, and with nitrogen can put it further. Its conduction edge passes over up to as many empty levels that are spread over fewer than ten atoms.", "run_times": ["r²SCAN and HSE06 on the channel's crystal in our DFT code (8 atoms): 8 s on 16 vCPUs (Intel Xeon).", "melt, quench and vibrations of the glass with PET-MAD, 6 runs (106 atoms): 2,243 to 2,583 s each on 4 vCPUs (AMD EPYC).", "r²SCAN relaxation of the glass in our DFT code, 6 runs (106 atoms): 162 to 880 s each on 16 vCPUs (AMD EPYC, Intel Xeon).", "levels of the glass in our DFT code, once with HSE06 and twice with dielectric-dependent PBE0, 6 runs (106 atoms): 302 to 674 s each on 16 vCPUs (AMD EPYC, Intel Xeon).", "melt and quench of the insulator on the channel with PET-MAD, 10 runs (282 atoms): 1,189 to 2,084 s each on 16 vCPUs (AMD EPYC).", "r²SCAN relaxation of the stack in our DFT code, 10 runs (378 atoms): 289 to 754 s each on 16 vCPUs (AMD EPYC, Intel Xeon)."]}